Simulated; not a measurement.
{"formula": "Ga2O3", "space_group": "C2/m", "property": "point defect", "of": {"defect": "La on Ga's site", "site": ["Ga", "4i", 0.3413, 0, 0.1855]}, "method": {"name": "HSE06 supercell at one k-point, with the atoms relaxed from where r²SCAN left them after a search in PBEsol, and corrected for its size, with r²SCAN's changes of energy in a larger supercell of 160 atoms", "program": "VASP 6.6.1, with our DFT code for the band gap and the permittivities, and pydefect 0.10.1 for the correction", "known_error": "This sort of defect wasn't checked systematically, but donors' levels deeper than 0.1 eV were 0.3 eV from measured ones on average, and anion vacancies' 0.5 eV; those tests had no larger supercell and no relaxation in the hybrid. This method failed a later check on impurities of many sorts, though it would have passed without the cases in Ge. It missed 11 of 52 measured levels, and we allowed at most a fifth. With each missed one put at a band edge, it was off by 17% of the gap on average, and a guess of mid-gap by 24%. That leaves out 54 more, which it hadn't settled or hadn't been run for. Of the 33 in hosts other than Ge it missed 2, and was off by 9%, against that guess's 24%."}, "notes": ["An electron that might trap itself beside it wasn't sought. An element's sites are numbered in the order in which the structure lists them.", "The remaining notes are on the crystal's structure and ground state.", "The gap in r²SCAN is typically 20 to 30% too narrow, by our tests."], "caution": "Some of these results are doubtful; see the notes after them.", "structure": {"cell": {"a": 12.255, "b": 3.039, "c": 5.808, "beta": 103.81}, "sites": [["Ga", "4i", 0.0905, 0, 0.2948], ["Ga", "4i", 0.3413, 0, 0.1855], ["O", "4i", 0.1642, 0, 0.6092], ["O", "4i", 0.1733, 0, 0.0635], ["O", "4i", 0.4963, 0, 0.7562]], "relaxed_in": "r²SCAN", "starting_structure": "a measured one from the Crystallography Open Database"}, "values": {"stable_charges": null, "transition_levels": null}, "ground_state": {"method": "r²SCAN", "program": "our DFT code", "energy_above_hull_meV_per_atom": 0, "magnetic_order": "none"}, "notes_on_the_results": {"notes": ["Charges from +2 to −2 were calculated, in a supercell of 80 atoms whose images lie 9.5 Å apart. There, at one mean-value k-point, away from Γ, VASP relaxed 76 defect structures with PBEsol, and then, with r²SCAN, the best at each charge that the defect held. A relaxation stops, often at its first step in the second functional, once it is predicted to gain under 4 meV more in the first or 8 meV in the second, and that gain is counted. One that runs out of steps may have up to 50 meV left. The size correction (after Kumagai and Oba) uses a static permittivity of 10.0 to 12.4 by axis. Each of two sites of Ga had its own search through the charges. The numbers here are for the site Ga2, on which the defect costs least in r²SCAN, to within 0.1 eV, in mid-gap.", "VASP then relaxed the perfect cell and four of the defect's structures in HSE06, on the same lattice. The perfect cell's atoms moved by up to 0.01 Å, which gained 0.03 eV, and the defect's structures were given the same moves beforehand. The valence-band top is the perfect cell's highest level, moved by r²SCAN's step from its k-point to the true top. The gap of 4.21 eV is HSE06's by our DFT code on r²SCAN's structure, plus the 0.03 eV by which relaxing widened it at the cell's k-point.", "With r²SCAN, VASP also relaxed the states that are stable or nearly so in a larger supercell, of 160 atoms whose images lie 12.2 Å apart, and corrected them likewise. That changed their energies by +0.02 eV at +1 and −0.05 eV at 0. HSE06 wasn't run in that cell, and its energies at those charges are given the same changes.", "Its levels in HSE06 aren't settled, since the study in r²SCAN, with self-interaction taken out, traps a hole on it, and the hybrid binds it less than that study does, and by under 0.6 eV if at all, starting from a structure from that study.", "Counting from the valence-band top, the study from r²SCAN's energies, in HSE06's gap of 4.18 eV on r²SCAN's structure, has (+1/0) at 0.82 eV. That study's energy at a charge of +1 isn't plain r²SCAN's, whose self-interaction tends to spread a carrier. The trapped hole's energy is taken from its orbital, as calculated in the same structure without that carrier. Not all of that study's levels are settled.", "These further numbers aren't settled. By HSE06's own states, at +2, +1 and 0, (+1/0) lies 0.42 eV above the valence-band top.", "This defect has settled charges or levels only in r²SCAN, so no other functional confirms them.", "Across a series of dopants on Ga's site in this crystal, r²SCAN and HSE06 agree on the trend of the levels that both give as values. Among 8 dopants, 25 pairs of those levels have the same charges and lie at least 5% of the gap apart in some functional, and both put 25 of these pairs in the same order. That leaves out any level that one of them doesn't settle, on which they may agree less. On whether a dopant can turn positive, negative, both or neither anywhere in the gap, they agree for 9 of the 10 whose stable charges both give. DD-RSH-CAM has too few of those levels to be compared."]}, "run_times": {"this_property": ["Our DFT code, r²SCAN single point (10 atoms, 96 k-points): 14 s on 4 vCPUs (Intel Xeon).", "Our DFT code, HSE06 single point with band energies (10 atoms, 72 k-points, bands at 5 k-points): 32 s on 16 vCPUs (Intel Xeon).", "Our DFT code, r²SCAN single point with band energies (10 atoms, 200 k-points, bands at 4 k-points): 5 s on 4 vCPUs (Intel Xeon).", "Our DFT code, r²SCAN DFPT Γ-point phonons, permittivity and Born charges with their ground state (10 atoms, 96 k-points, further k-points of its own for the field's response): 20 s on 16 vCPUs (Intel Xeon).", "pydefect, finite-size charge corrections, 89 runs: 1 to 7 s each on 4 vCPUs (AMD EPYC), summing to 3.5 min.", "Its runs, timed or not, include those on the perfect crystal, and the semilocal search for the defect's structures."]}}